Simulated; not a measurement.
{"fragment": "CH2CCHC(CH2)O", "formula": "C5H5O", "face": "PtSi(011)", "about": "Part of a network of reactions for the thermal atomic layer deposition of PtSi on itself. The slab was cut from the crystal at rev-vdW-DF2's lattice (a = 5.657, b = 3.626, c = 5.967 Å), and is 8.2 Å thick, with its lowest 50% of atoms held and Si outermost. In rev-vdW-DF2 it had the lowest surface energy of 37 endings of 9 low-index faces that aren't polar, each in its smallest cell, at chemical potentials midway between those of the film's equilibria with its two neighbouring solids. In rev-vdW-DF2's tests of this slab with Cl, CO and an adatom, a finer k-mesh than the energies' moved an energy of adsorption by up to 0.02 eV (1.4%), and more held layers by 0.11 eV (9.7%), where the percentages are of those energies' mean size.", "method": "Plane-wave PAW DFT. rev-vdW-DF2 made the structures and vibrations, from starts that learned potentials proposed, and r²SCAN+rVV10, optB88-vdW and RPBE are single points on those structures. optB88-vdW is close kin to rev-vdW-DF2, so their agreement shows little, and RPBE has no dispersion, so it binds large fragments too weakly. A star marks what is adsorbed. Each fragment is alone in its cell on a clean face, where a film that grows is crowded and rough. Energies are electronic, with no zero-point energy unless they say so. The slab is Pt48Si48, with its lowest 48 atoms held, in a cell of 1.58 nm² by 25 Å, with a dipole correction. Its k-mesh is 2×2 shifted for structures and 2×2 shifted for energies, which are extrapolated from a Gaussian smearing of 0.2 eV. Each energy had a search for lower electronic states. rev-vdW-DF2's also tested for a magnet, and the other methods have spin only where it found one. Free molecules and solids were relaxed in rev-vdW-DF2 too, in cells and meshes of their own, and each method has one cutoff for them and the slab. Atoms count as bonded within 1.22 times the sum of their covalent radii plus 0.1 Å, and hollows of different stacking aren't told apart. Wavenumbers are with the slab held still, so by the reduced mass the stretch of a bond to one of its atoms is too low, by up to about half where that atom is much the lighter.", "search": "The learned potential PET-MAD relaxed 112 starts, which were made by docking it at random sites. It then tried 96 changes to the lowest. Another learned potential relaxed 144 more starts. DFT relaxed 5 of the proposed structures.", "known_errors": ["Against 9 binding energies of H, O and small molecules on Ru, Rh and Ir, derived from measurements, the mean absolute error was 0.33 eV (29% of the mean size) in rev-vdW-DF2, 0.49 (43%) in r²SCAN+rVV10, 0.33 (29%) in optB88-vdW and 0.29 (25%) in RPBE. In rev-vdW-DF2, all of them were too strong. RPBE's error is mostly that of NH₃ and two alkanes, which it binds too weakly or not at all. In rev-vdW-DF2, 7 differences between them of over 0.2 eV (0.61 on average) were 25% off, and 100% had the right sign. So rev-vdW-DF2 missed our pass mark (0.2 eV and 25%, with differences under 50% off and 85% right in sign). Trends between faces are barely tested. No measured case had a halogen, a precursor or a large ligand, or was on Mo or a compound.", "A random 75 early fragments were searched again, about three times as hard and from another seed. In rev-vdW-DF2 that found a state over 0.1 eV lower (3% of a mean formation energy) in 6 of them, by at most 0.8 eV. The larger ones among them had had about 50 to 65 starts on PET-MAD, where later ones have 112."], "first_starts_that_became_something_else_on_PET-MAD": {"cyclo[CCH(C(CH2)(O))CH2]*": 1, "cyclo[C(CH2)CH2C(O)CH]*": 1, "cyclo[C(O)CH(CCH2)CH2]*": 1}, "formation_energy_eV": {"reaction": "5 CH4(g) + H2O(g) → CH2CCHC(CH2)O* + 8.5 H2(g)", "rev-vdW-DF2": 4.65, "r²SCAN+rVV10": 5.09, "optB88-vdW": 4.46, "RPBE": 6.16, "range": "1.70 eV, 33% of their mean size (0.63 eV without RPBE)", "signs": "agree"}, "in_rev-vdW-DF2": {"bonded": "C to 1 Si (×2); O to 1 Si", "bonds_to_the_slab_Å": {"C1–Si(s)": [1.92], "C4–Si(s)": [1.9], "O11–Si(s)": [1.72]}, "own_bonds_Å": {"C1–C4": 1.49, "C4–C5": 1.36, "C5–C7": 1.45, "C7–C8": 1.35, "C7–O11": 1.37}, "bader_charge_e": -1.98, "bader_charges_e": {"C1": -0.61, "C4": -0.67, "C5": -0.02, "C7": 0.49, "C8": -0.03, "O11": -1.33}, "work_function_eV": {"clean": 5.07, "with_it": 4.72}, "largest_move_of_a_slab_atom_Å": 0.74, "poses_and_their_eV_above_it_on_the_structures_mesh": [["C to 1 Si (×2); O to 1 Si", 0.0], ["C to 1 Si (×2); O to 1 Si", 0.1], ["C to 1 Si (×3)", 0.39], ["C to 1 Si (×2); C to 1 Pt; O to 1 Si", 0.44]], "structure_Å": "C1 0.00 0.00 1.75; H2 0.98 -0.49 1.88; H3 -0.72 -0.45 2.45; C4 0.08 1.49 1.84; C5 -0.59 2.29 2.71; H6 -1.21 1.94 3.54; C7 -0.50 3.72 2.44; C8 -1.10 4.71 3.13; H9 -0.99 5.75 2.82; H10 -1.70 4.47 4.00; O11 0.27 4.00 1.34; Si(s) -0.54 -0.26 -0.07; Si(s) 0.76 2.61 0.47"}, "run_times": ["a search for a fragment's poses with the learned potential PET-MAD (107 atoms): 830 s on 16 vCPUs (AMD EPYC).", "relaxations with a learned potential, and not DFT (107 atoms): 13 s on one shared H100.", "rev-vdW-DF2 relaxation of a slab, 6 runs (96 to 107 atoms): 43 to 509 s each on 16 vCPUs (AMD EPYC, Intel Xeon).", "rev-vdW-DF2 single point on a slab, with a search for lower electronic states, 3 runs (96 to 107 atoms): 25 to 307 s each on 16 vCPUs (AMD EPYC).", "r²SCAN+rVV10 single point on a slab, with a search for lower electronic states, 2 runs (96 to 107 atoms): 137 to 163 s each on 16 vCPUs (AMD EPYC).", "optB88-vdW single point on a slab, with a search for lower electronic states, 2 runs (96 to 107 atoms): 42 to 173 s each on 16 vCPUs (AMD EPYC, Intel Xeon).", "RPBE single point on a slab, with a search for lower electronic states, 2 runs (96 to 107 atoms): 25 to 39 s each on 16 vCPUs (AMD EPYC).", "rev-vdW-DF2 force constants of an adsorbate by finite differences in the DFT code, 2 runs (107 atoms): 749 to 1,659 s each on 16 vCPUs (AMD EPYC, Intel Xeon)."]}